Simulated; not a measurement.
{"formula": "AgInW2O8", "space_group": "P2/c", "property": "point defect", "of": {"defect": "In vacancy"}, "method": {"name": "HSE06 supercell at one k-point, with the atoms held where r²SCAN left them after a search in PBEsol, and corrected for its size", "program": "VASP 6.6.1, with our DFT code for the band gap and the permittivities, and pydefect 0.10.1 for the correction", "known_error": "This sort of defect wasn't checked systematically, but donors' levels deeper than 0.1 eV were 0.3 eV from measured ones on average, and anion vacancies' 0.5 eV; it binds localised holes less deeply than our study in r²SCAN, by up to 2 eV in the widest gaps."}, "notes": ["Charges from +1 to −3 were calculated, in a supercell of 96 atoms whose images lie 11.6 Å apart. There, at one mean-value k-point, away from Γ, VASP relaxed 33 defect structures with PBEsol, and then, with r²SCAN, the best at each charge that the defect held. A relaxation stops, often at its first step in the second functional, once it is predicted to gain under 4 meV more in the first or 8 meV in the second, and that gain is counted. One that runs out of steps may have up to 50 meV left. The size correction (after Kumagai and Oba) uses a static permittivity of 11.0 to 17.4 by axis.", "At a charge of −1 or above, the vacancy's holes can bond the anions around it in many ways. So further starting structures brought those anions together, or moved one towards the empty site. The most promising new structures, if any, were also relaxed in r²SCAN, and count where it finds them clearly lower. A still lower one isn't ruled out.", "Only the nearest neighbours are listed, so longer bonds may be left out.", "The remaining notes are on the crystal's structure and ground state.", "r²SCAN puts Cu's and Ag's filled d levels too high, so such a compound's gap is typically 0.8 to 1.5 eV too narrow, and can close."], "caution": "Some of these results are doubtful; see the notes after them.", "structure": {"cell": {"a": 10.271, "b": 5.84, "c": 5.039, "beta": 90.84}, "sites": [["Ag", "2e", 0, 0.186, 0.25], ["In", "2f", 0.5, 0.1858, 0.25], ["W", "4g", 0.2597, 0.3223, 0.7549], ["O", "4g", 0.1476, 0.1319, 0.6197], ["O", "4g", 0.1714, 0.4051, 0.0622], ["O", "4g", 0.369, 0.3961, 0.4514], ["O", "4g", 0.3847, 0.1234, 0.8963]], "relaxed_in": "r²SCAN", "starting_structure": "a calculated one from the Materials Project"}, "values": {"host_band_gap_eV": 3.52, "stable_charges": [1, 0, -2, -3], "transition_levels": [{"charges": "+1/0", "above_valence_band_eV": 0.07, "below_conduction_band_eV": 3.45}, {"charges": "0/-2", "above_valence_band_eV": 0.74, "below_conduction_band_eV": 2.78}, {"charges": "-2/-3", "above_valence_band_eV": 0.9, "below_conduction_band_eV": 2.62}]}, "ground_state": {"method": "r²SCAN", "program": "our DFT code", "energy_above_hull_meV_per_atom": 0, "magnetic_order": "none"}, "notes_on_the_results": {"notes": ["VASP then ran HSE06 on five of the defect's structures and on the perfect cell, with the atoms held. Those are the states that were stable in r²SCAN or might become so, and the hybrid hasn't tested any other charge. The valence-band top is the perfect cell's highest level, moved by r²SCAN's step from its k-point to the true top, and the gap of 3.5 eV is HSE06's by our DFT code. These values leave out spin–orbit coupling, which narrows the ground state's gap by 0.08 eV.", "As the Fermi level rises through the gap, the defect's charge goes from +1 to 0, then −2, then −3. (+1/0) lies 0.07 eV above the valence-band top and 3.45 eV below the conduction-band bottom. (0/−2) lies 0.74 eV above the valence-band top and 2.78 eV below the conduction-band bottom. It takes more than one electron at once (negative U), and there the charge −1 lies 0.40 eV higher. (−2/−3) lies 0.90 eV above the valence-band top and 2.62 eV below the conduction-band bottom.", "Counting from the valence-band top, the study from r²SCAN's energies, in the same gap, has (+1/0) at 0.06 eV; (0/−2) unsettled at 0.36 eV; (−2/−3) at 1.35 eV. That study's energy at a charge of −2 isn't plain r²SCAN's, whose self-interaction tends to spread a carrier. The trapped hole's energy is taken from its orbital, as calculated in the same structure without that carrier. Not all of that study's levels are settled.", "At a charge of −3, its 6 nearest O (at first 2.09 to 2.29 Å away) move about 0.15 Å outwards. At a charge of −2, with one unpaired electron and 52% of the atoms' spin on one Ag, its 6 nearest O (at first 2.09 to 2.29 Å away) move by 0.1 to 0.3 Å outwards. At a charge of 0, with one unpaired electron and 71% of the atoms' spin on one O, one O atom nearby moves 2.4 Å, into the empty site, and then has 1 O at 1.34 Å. At a charge of +1, one O atom nearby moves 2.2 Å, into the empty site, and then has 2 O at 1.41 to 1.50 Å.", "At a charge of 0, HSE06 leaves a force of 1.3 eV/Å, net of any in the perfect cell, on an atom, so that state might gain up to some tenths of an eV by relaxing. With self-interaction taken out, the study in r²SCAN traps a hole 1.35 eV from the valence-band top, at a charge of −2. Methods can differ by half an eV or more on such a carrier, even on one structure.", "The level (+1/0) lies so near the valence-band top that the charge +1 may not be stable. In the study in r²SCAN, the last hole at a charge of +1 is bound hardly more deeply, if at all, than one that traps itself in the perfect crystal, which gains 0.45 eV with its self-interaction avoided. So it may belong or pass to the host, and that charge may not be stable. In such a compound of W, HSE06's gap may be too wide as well as too narrow, and the levels' depths err with it.", "Another form of this crystal is 3 meV per atom lower, so this one may be unstable to a distortion that this supercell can't hold."]}, "run_times": {"this_property": ["Our DFT code, r²SCAN single point (24 atoms, 36 k-points): 15 s on 4 vCPUs (AMD EPYC).", "Our DFT code, HSE06 single point with band energies (24 atoms, 36 k-points, bands at 6 k-points): 3.8 min on 16 vCPUs (AMD EPYC).", "Our DFT code, r²SCAN single point with band energies (24 atoms, 64 k-points, bands at 4 k-points): 21 s on 4 vCPUs (AMD EPYC).", "Our DFT code, r²SCAN DFPT Γ-point phonons, permittivity and Born charges with their ground state (24 atoms, 48 k-points, further k-points of its own for the field's response): 87 s on 16 vCPUs (AMD EPYC).", "pydefect, finite-size charge corrections, 47 runs: 2 to 4 s each on 4 vCPUs (Intel Xeon), summing to 99 s.", "Its runs, timed or not, include those on the perfect crystal, and the semilocal search for the defect's structures."]}}